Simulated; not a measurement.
{"formula": "Ca2CuZn2P3", "space_group": "P6_3/mmc", "property": "point defect", "of": {"defect": "Li on Ca's site"}, "method": {"name": "HSE06 supercell at one k-point, with the atoms held where r²SCAN left them after a search in PBEsol, and corrected for its size", "program": "VASP 6.6.1, with our DFT code for the band gap and the permittivities, and pydefect 0.10.1 for the correction", "known_error": "Only two deep acceptors' levels were checked, which were 0.06 and 0.13 eV deeper than measured."}, "notes": ["Charges from +1 to −1 were calculated, in a supercell of 112 atoms whose images lie 10.6 Å apart. There, at one mean-value k-point, away from Γ, VASP relaxed eight defect structures with PBEsol, and then, with r²SCAN, the best at each charge that the defect held. A relaxation stops, often at its first step in the second functional, once it is predicted to gain under 4 meV more in the first or 8 meV in the second, and that gain is counted. One that runs out of steps may have up to 50 meV left. The size correction (after Kumagai and Oba) uses a static permittivity of 16 to 20 by axis.", "Only the nearest neighbours are listed, so longer bonds may be left out.", "A shallow level's depth isn't the hybrid's own, since the model takes its mass and permittivity from the study in r²SCAN."], "caution": "The crystal's structure or ground state is in some doubt; see the notes after the results.", "values": {"host_band_gap_eV": 0.88, "stable_charges": [0, -1], "transition_levels": [{"charges": "0/-1", "above_valence_band_eV": 0.02, "below_conduction_band_eV": 0.87, "kind": "shallow acceptor"}]}, "structure": {"cell": {"a": 4.015, "c": 21.465}, "sites": [["Ca", "4e", 0, 0, 0.1586], ["Cu", "2c", "1/3", "2/3", 0.25], ["Zn", "4f", "1/3", "2/3", 0.5424], ["P", "2d", "1/3", "2/3", 0.75], ["P", "4f", "1/3", "2/3", 0.0749]], "relaxed_in": "r²SCAN", "starting_structure": "a measured one from the Crystallography Open Database"}, "ground_state": {"method": "r²SCAN", "program": "our DFT code", "energy_above_hull_meV_per_atom": 0, "magnetic_order": "none"}, "notes_on_the_results": {"notes": ["VASP then ran HSE06 on two of the defect's structures and on the perfect cell, with the atoms held. Those are the states that were stable in r²SCAN or might become so, and the hybrid hasn't tested any other charge. The valence-band top is the perfect cell's highest level, moved by r²SCAN's step from its k-point to the true top, and the gap of 0.9 eV is HSE06's by our DFT code.", "As the Fermi level rises through the gap, the defect's charge goes from 0 to −1. (0/−1) is shallow: no deeper state of its hole was found, and a hydrogen-like model with a calculated band mass of 0.37 free-electron masses binds it by roughly 0.016 eV. No positive state was found to be stable in the gap.", "Counting from the valence-band top, the study from r²SCAN's energies, in the same gap, has (0/−1) shallow, about 0.016 eV from the valence-band top by a hydrogen-like model.", "At a charge of −1, it has 3 Cu at 2.90 to 2.93 Å, 6 P at 2.98 Å, 3 Zn at 3.44 Å and 1 Ca at 3.77 Å, where Ca had 6 P at 2.93 to 3.04 Å, 3 Cu at 3.04 Å, 3 Zn at 3.40 Å and 1 Ca at 3.93 Å.", "The remaining notes are on the crystal's structure and ground state.", "In r²SCAN, a gap as narrow as this crystal's is often half the real one, or less."]}, "run_times": {"this_property": ["Our DFT code, r²SCAN single point (16 atoms, 72 k-points): 12 s on 4 vCPUs (AMD EPYC).", "Our DFT code, HSE06 single point with band energies (16 atoms, 98 k-points, bands at 1 k-point): 2.2 min on 16 vCPUs (AMD EPYC).", "Our DFT code, r²SCAN single point with band energies (16 atoms, 98 k-points, bands at 4 k-points): 12 s on 4 vCPUs (AMD EPYC).", "Our DFT code, r²SCAN DFPT Γ-point phonons, permittivity and Born charges with their ground state (16 atoms, 162 k-points, further k-points of its own for the field's response): 1.8 min on 16 vCPUs (AMD EPYC).", "pydefect, finite-size charge corrections, 9 runs: 2 to 3 s each on 4 vCPUs, summing to 21 s.", "Its runs, timed or not, include those on the perfect crystal, and the semilocal search for the defect's structures."]}}